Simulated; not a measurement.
{"series": "O going under RuAl(110)", "what_changes": "the coverage", "about": "These values are gathered from the members' own records, and the series may have further members that aren't given here. A pair of members is compared in the methods that have both. The methods disagree on it if two put it in opposite orders, each by more than any stated margin, and it's otherwise too close to tell if one is within that margin. Signs are counted likewise. A percentage is null where the mean size is within the margin. Agreement between methods doesn't show that they're right.", "quantities": [{"quantity": "the shallow state's energy over that on the face, in eV", "methods_and_checks": ["Plane-wave PAW DFT in VASP 6.6.1, with its usual datasets at 450 eV. rev-vdW-DF2 made the structures, from the proposals of the learned potential PET-MAD. RPBE, BEEF-vdW and r²SCAN+rVV10 are single points on those, with all lengths scaled to each one's own lattice. The face is an ideal one, in a small cell with no other defect, and energies are electronic unless they say otherwise. The shallow zone is the first 2 to 3 Å under the face, and the deep one the next as many. The values are for one atom going under, while any others stay on the face. Our check against measurements, mostly quoted ones, had only lone atoms in pure metals, with no halogen and only two on a lattice site. It added the interstitials' zero-point energies. For the deepest H's energy against the enthalpy of solution in the bulk, in 14 cases (H), rev-vdW-DF2 was off by a mean 0.11 eV (24% of their mean size), and by 21% in the changes between them, which met our mark. The first figure is 42% in RPBE, 52% in BEEF-vdW and 23% in r²SCAN+rVV10. For the face's state against the deepest, beside the enthalpy of segregation, in 15 cases (C, S, Si and H), rev-vdW-DF2 was off by a mean 0.29 eV (23% of their mean size), and by 56% in the changes between them, which missed our mark. The first figure is 25% in RPBE, 25% in BEEF-vdW and 30% in r²SCAN+rVV10. Those on a lattice site were off by 0.70 eV (50%) and 0.75 eV (79%), against measurements that we had marked beforehand as weak. For the barriers against measured ones, most of which are of diffusion in the bulk and were set beside the inner hop's, in 15 cases (C, H, N and O), rev-vdW-DF2 was off by a mean 0.24 eV (18% of their mean size), and by 34% in the changes between them, which missed our mark. The first figure is 17% in RPBE, 19% in BEEF-vdW and 19% in r²SCAN+rVV10."], "members": [{"member": "1.3 on each nm²", "rev-vdW-DF2": 2.05, "RPBE": 2.33, "BEEF-vdW": 2.2, "r²SCAN+rVV10": 2.19}, {"member": "5.3 on each nm²", "rev-vdW-DF2": 1.49, "RPBE": 1.73, "BEEF-vdW": 1.66, "r²SCAN+rVV10": 1.64}, {"member": "10.5 on each nm²", "rev-vdW-DF2": 0.74, "RPBE": 1.03, "BEEF-vdW": 0.84, "r²SCAN+rVV10": 0.78}], "agreement": {"margin": 0.05, "all methods": {"on_each_member's_sign": {"agree": 3, "disagree": 0}, "on_each_pair's_order": {"agree": 3, "disagree": 0}}, "RPBE against rev-vdW-DF2": {"on_each_member's_sign": {"agree": 3, "disagree": 0}, "on_each_pair's_order": {"agree": 3, "disagree": 0}, "mean_difference": 0.27, "mean_absolute_difference_as_percent_of_the_mean_size": 18.9, "mean_absolute_difference_in_changes_between_members_as_percent_of_their_mean_size": 3.8}, "BEEF-vdW against rev-vdW-DF2": {"on_each_member's_sign": {"agree": 3, "disagree": 0}, "on_each_pair's_order": {"agree": 3, "disagree": 0}, "mean_difference": 0.14, "mean_absolute_difference_as_percent_of_the_mean_size": 9.8, "mean_absolute_difference_in_changes_between_members_as_percent_of_their_mean_size": 5.3}, "r²SCAN+rVV10 against rev-vdW-DF2": {"on_each_member's_sign": {"agree": 3, "disagree": 0}, "on_each_pair's_order": {"agree": 3, "disagree": 0}, "mean_difference": 0.11, "mean_absolute_difference_as_percent_of_the_mean_size": 7.7, "mean_absolute_difference_in_changes_between_members_as_percent_of_their_mean_size": 8.4}}}, {"quantity": "the deep state's energy over that on the face, in eV", "methods_and_checks": ["Plane-wave PAW DFT in VASP 6.6.1, with its usual datasets at 450 eV. rev-vdW-DF2 made the structures, from the proposals of the learned potential PET-MAD. RPBE, BEEF-vdW and r²SCAN+rVV10 are single points on those, with all lengths scaled to each one's own lattice. The face is an ideal one, in a small cell with no other defect, and energies are electronic unless they say otherwise. The shallow zone is the first 2 to 3 Å under the face, and the deep one the next as many. The values are for one atom going under, while any others stay on the face. Our check against measurements, mostly quoted ones, had only lone atoms in pure metals, with no halogen and only two on a lattice site. It added the interstitials' zero-point energies. For the deepest H's energy against the enthalpy of solution in the bulk, in 14 cases (H), rev-vdW-DF2 was off by a mean 0.11 eV (24% of their mean size), and by 21% in the changes between them, which met our mark. The first figure is 42% in RPBE, 52% in BEEF-vdW and 23% in r²SCAN+rVV10. For the face's state against the deepest, beside the enthalpy of segregation, in 15 cases (C, S, Si and H), rev-vdW-DF2 was off by a mean 0.29 eV (23% of their mean size), and by 56% in the changes between them, which missed our mark. The first figure is 25% in RPBE, 25% in BEEF-vdW and 30% in r²SCAN+rVV10. Those on a lattice site were off by 0.70 eV (50%) and 0.75 eV (79%), against measurements that we had marked beforehand as weak. For the barriers against measured ones, most of which are of diffusion in the bulk and were set beside the inner hop's, in 15 cases (C, H, N and O), rev-vdW-DF2 was off by a mean 0.24 eV (18% of their mean size), and by 34% in the changes between them, which missed our mark. The first figure is 17% in RPBE, 19% in BEEF-vdW and 19% in r²SCAN+rVV10."], "members": [{"member": "1.3 on each nm²", "rev-vdW-DF2": 2.15, "RPBE": 2.37, "BEEF-vdW": 2.24, "r²SCAN+rVV10": 2.15}, {"member": "5.3 on each nm²", "rev-vdW-DF2": 2.13, "RPBE": 2.29, "BEEF-vdW": 2.33, "r²SCAN+rVV10": 2.33}, {"member": "10.5 on each nm²", "rev-vdW-DF2": 1.68, "RPBE": 1.86, "BEEF-vdW": 1.76, "r²SCAN+rVV10": 1.76}], "agreement": {"margin": 0.05, "all methods": {"on_each_member's_sign": {"agree": 3, "disagree": 0}, "on_each_pair's_order": {"agree": 2, "disagree": 1}}, "RPBE against rev-vdW-DF2": {"on_each_member's_sign": {"agree": 3, "disagree": 0}, "on_each_pair's_order": {"agree": 2, "disagree": 0, "too_close_to_tell": 1}, "mean_difference": 0.187, "mean_absolute_difference_as_percent_of_the_mean_size": 9.4, "mean_absolute_difference_in_changes_between_members_as_percent_of_their_mean_size": 12.8}, "BEEF-vdW against rev-vdW-DF2": {"on_each_member's_sign": {"agree": 3, "disagree": 0}, "on_each_pair's_order": {"agree": 2, "disagree": 0, "too_close_to_tell": 1}, "mean_difference": 0.123, "mean_absolute_difference_as_percent_of_the_mean_size": 6.2, "mean_absolute_difference_in_changes_between_members_as_percent_of_their_mean_size": 25.5}, "r²SCAN+rVV10 against rev-vdW-DF2": {"on_each_member's_sign": {"agree": 3, "disagree": 0}, "on_each_pair's_order": {"agree": 2, "disagree": 0, "too_close_to_tell": 1}, "mean_difference": 0.0933, "mean_absolute_difference_as_percent_of_the_mean_size": 4.7, "mean_absolute_difference_in_changes_between_members_as_percent_of_their_mean_size": 42.6}}}, {"quantity": "the barrier from the face to the shallow state, in eV", "methods_and_checks": ["Plane-wave PAW DFT in VASP 6.6.1, with its usual datasets at 450 eV. rev-vdW-DF2 made the structures, from the proposals of the learned potential PET-MAD. RPBE, BEEF-vdW and r²SCAN+rVV10 are single points on those, with all lengths scaled to each one's own lattice. The face is an ideal one, in a small cell with no other defect, and energies are electronic unless they say otherwise. The shallow zone is the first 2 to 3 Å under the face, and the deep one the next as many. The values are for one atom going under, while any others stay on the face. Our check against measurements, mostly quoted ones, had only lone atoms in pure metals, with no halogen and only two on a lattice site. It added the interstitials' zero-point energies. For the deepest H's energy against the enthalpy of solution in the bulk, in 14 cases (H), rev-vdW-DF2 was off by a mean 0.11 eV (24% of their mean size), and by 21% in the changes between them, which met our mark. The first figure is 42% in RPBE, 52% in BEEF-vdW and 23% in r²SCAN+rVV10. For the face's state against the deepest, beside the enthalpy of segregation, in 15 cases (C, S, Si and H), rev-vdW-DF2 was off by a mean 0.29 eV (23% of their mean size), and by 56% in the changes between them, which missed our mark. The first figure is 25% in RPBE, 25% in BEEF-vdW and 30% in r²SCAN+rVV10. Those on a lattice site were off by 0.70 eV (50%) and 0.75 eV (79%), against measurements that we had marked beforehand as weak. For the barriers against measured ones, most of which are of diffusion in the bulk and were set beside the inner hop's, in 15 cases (C, H, N and O), rev-vdW-DF2 was off by a mean 0.24 eV (18% of their mean size), and by 34% in the changes between them, which missed our mark. The first figure is 17% in RPBE, 19% in BEEF-vdW and 19% in r²SCAN+rVV10."], "members": [{"member": "1.3 on each nm²", "rev-vdW-DF2": 2.05, "RPBE": 2.33, "BEEF-vdW": 2.2, "r²SCAN+rVV10": 2.23}, {"member": "5.3 on each nm²", "rev-vdW-DF2": 1.53, "RPBE": 1.73, "BEEF-vdW": 1.69, "r²SCAN+rVV10": 1.78}, {"member": "10.5 on each nm²", "rev-vdW-DF2": 1.18, "RPBE": 1.37, "BEEF-vdW": 1.23, "r²SCAN+rVV10": 1.36}], "agreement": {"margin": 0.05, "all methods": {"on_each_member's_sign": {"agree": 3, "disagree": 0}, "on_each_pair's_order": {"agree": 3, "disagree": 0}}, "RPBE against rev-vdW-DF2": {"on_each_member's_sign": {"agree": 3, "disagree": 0}, "on_each_pair's_order": {"agree": 3, "disagree": 0}, "mean_difference": 0.223, "mean_absolute_difference_as_percent_of_the_mean_size": 14.1, "mean_absolute_difference_in_changes_between_members_as_percent_of_their_mean_size": 10.3}, "BEEF-vdW against rev-vdW-DF2": {"on_each_member's_sign": {"agree": 3, "disagree": 0}, "on_each_pair's_order": {"agree": 3, "disagree": 0}, "mean_difference": 0.12, "mean_absolute_difference_as_percent_of_the_mean_size": 7.6, "mean_absolute_difference_in_changes_between_members_as_percent_of_their_mean_size": 12.6}, "r²SCAN+rVV10 against rev-vdW-DF2": {"on_each_member's_sign": {"agree": 3, "disagree": 0}, "on_each_pair's_order": {"agree": 3, "disagree": 0}, "mean_difference": 0.203, "mean_absolute_difference_as_percent_of_the_mean_size": 12.8, "mean_absolute_difference_in_changes_between_members_as_percent_of_their_mean_size": 8.0}}}, {"quantity": "the barrier from the shallow state to the deep state, in eV", "methods_and_checks": ["Plane-wave PAW DFT in VASP 6.6.1, with its usual datasets at 450 eV. rev-vdW-DF2 made the structures, from the proposals of the learned potential PET-MAD. RPBE, BEEF-vdW and r²SCAN+rVV10 are single points on those, with all lengths scaled to each one's own lattice. The face is an ideal one, in a small cell with no other defect, and energies are electronic unless they say otherwise. The shallow zone is the first 2 to 3 Å under the face, and the deep one the next as many. The values are for one atom going under, while any others stay on the face. Our check against measurements, mostly quoted ones, had only lone atoms in pure metals, with no halogen and only two on a lattice site. It added the interstitials' zero-point energies. For the deepest H's energy against the enthalpy of solution in the bulk, in 14 cases (H), rev-vdW-DF2 was off by a mean 0.11 eV (24% of their mean size), and by 21% in the changes between them, which met our mark. The first figure is 42% in RPBE, 52% in BEEF-vdW and 23% in r²SCAN+rVV10. For the face's state against the deepest, beside the enthalpy of segregation, in 15 cases (C, S, Si and H), rev-vdW-DF2 was off by a mean 0.29 eV (23% of their mean size), and by 56% in the changes between them, which missed our mark. The first figure is 25% in RPBE, 25% in BEEF-vdW and 30% in r²SCAN+rVV10. Those on a lattice site were off by 0.70 eV (50%) and 0.75 eV (79%), against measurements that we had marked beforehand as weak. For the barriers against measured ones, most of which are of diffusion in the bulk and were set beside the inner hop's, in 15 cases (C, H, N and O), rev-vdW-DF2 was off by a mean 0.24 eV (18% of their mean size), and by 34% in the changes between them, which missed our mark. The first figure is 17% in RPBE, 19% in BEEF-vdW and 19% in r²SCAN+rVV10."], "members": [{"member": "5.3 on each nm²", "rev-vdW-DF2": 1.73, "RPBE": 1.61, "BEEF-vdW": 1.76, "r²SCAN+rVV10": 1.93}, {"member": "10.5 on each nm²", "rev-vdW-DF2": 1.8, "RPBE": 1.7, "BEEF-vdW": 1.83, "r²SCAN+rVV10": 2.13}], "agreement": {"margin": 0.05, "all methods": {"on_each_member's_sign": {"agree": 2, "disagree": 0}, "on_each_pair's_order": {"agree": 1, "disagree": 0}}, "RPBE against rev-vdW-DF2": {"on_each_member's_sign": {"agree": 2, "disagree": 0}, "on_each_pair's_order": {"agree": 1, "disagree": 0}, "mean_difference": -0.11, "mean_absolute_difference_as_percent_of_the_mean_size": 6.2, "mean_absolute_difference_in_changes_between_members_as_percent_of_their_mean_size": 28.6}, "BEEF-vdW against rev-vdW-DF2": {"on_each_member's_sign": {"agree": 2, "disagree": 0}, "on_each_pair's_order": {"agree": 1, "disagree": 0}, "mean_difference": 0.03, "mean_absolute_difference_as_percent_of_the_mean_size": 1.7, "mean_absolute_difference_in_changes_between_members_as_percent_of_their_mean_size": 0.0}, "r²SCAN+rVV10 against rev-vdW-DF2": {"on_each_member's_sign": {"agree": 2, "disagree": 0}, "on_each_pair's_order": {"agree": 1, "disagree": 0}, "mean_difference": 0.265, "mean_absolute_difference_as_percent_of_the_mean_size": 15.0, "mean_absolute_difference_in_changes_between_members_as_percent_of_their_mean_size": 185.7}}}]}